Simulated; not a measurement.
{"formula": "Cs2RbPu3F12", "space_group": "R-3m", "property": "effective masses", "method": {"name": "r²SCAN without spin–orbit coupling or phonons, as the bare bands' conductivity masses, averaged over each edge's carriers at 300 K", "program": "The DFT code and BoltzTraP2 26.3.1"}, "notes": ["A carrier's mass is the harmonic mean over directions.", "The distance to the next band is the least at one k-point, among the states within 0.1 eV of the edge.", "A density-of-states mass is that of one band with both spins which would hold as many carriers.", "The moments are held in their order, which a real crystal may have lost at 300 K. Another order, even of nearly the same energy, can halve or double a heavy mass.", "Values are capped at 50 mₑ. A heavier mass is only rough, and the interpolation's noise can make it far too light.", "In reality an actinide's 5f bands are much changed by spin–orbit coupling and by correlation, which are left out, so the figures for any edge that is made of them are only a rough guide.", "Coordinates of k are in the reciprocal axes of the conventional cell.", "The remaining notes are on the crystal's structure and ground state.", "A partly filled 5f shell has several states in r²SCAN, and a calculation can end in one that is up to 0.1 eV per atom above the lowest, with another gap and another ranking of the magnetic orders.", "r²SCAN puts the filled 5f levels of plutonium too high and the empty ones too low, so the real gap may be much wider than r²SCAN's, as it was by 1.5 to 2 eV in our tests of three dioxides.", "With spin–orbit coupling a gap in r²SCAN is usually too narrow, so it needn't be nearer the real one than the gap without.", "r²SCAN can choose the wrong magnetic order, or give one to a crystal that really has none."], "caution": "Some of these results are doubtful; see the notes after them.", "structure": {"cell": {"a": 8.757, "c": 19.549}, "sites": [["Cs", "6c", 0, 0, 0.3736], ["Rb", "3a", 0, 0, 0], ["Pu", "9d", 0.5, 0, 0.5], ["F", "18h", 0.12, 0.88, 0.1392], ["F", "18h", 0.143, 0.857, 0.7218]], "relaxed_in": "r²SCAN", "starting_structure": "a calculated one from the Alexandria database"}, "values": {"electron_mass_mₑ": "over 50", "electron_masses_by_direction_mₑ": {"in the ab plane": 36, "along c": "over 50"}, "electron_density_of_states_mass_mₑ": 19, "effective_density_of_conduction_states_at_300_K_per_cm3": 2.1e+21, "conduction_bottom_at": "near k = (0.33, 0.33, 0)", "distance_to_the_next_conduction_band_of_its_spin_eV": 0.0, "distance_to_the_conduction_bottom_of_the_other_spin_eV": 0.62, "hole_mass_mₑ": 45, "hole_masses_by_direction_mₑ": {"in the ab plane": 30, "along c": "over 50"}, "hole_density_of_states_mass_mₑ": 18, "effective_density_of_valence_states_at_300_K_per_cm3": 2e+21, "valence_top_at": "zone-boundary point k = (0, 0, 1.5)", "distance_to_the_next_valence_band_of_its_spin_eV": 0.0, "distance_to_the_valence_top_of_the_other_spin_eV": "over 3"}, "ground_state": {"method": "r²SCAN", "program": "dft", "energy_above_hull_meV_per_atom": 130, "magnetic_order": "ferromagnetic", "kind_of_order_is_decided_in_this_method": false}, "notes_on_the_results": {"notes": ["Electrons, whose edge lies at a point near k = (0.33, 0.33, 0): 35.9 mₑ in the ab plane and over 5000 along c, with a harmonic mean of 54. Their density-of-states mass, that of one band with both spins which would hold as many carriers as all their valleys do, is 19.3 mₑ. At the edge's own wavevector, the next band of its spin lies 0.04 eV higher. Among the states within 0.1 eV of the edge, that vertical distance falls to zero. The other spin's edge lies about 0.62 eV higher.", "Holes, whose edge lies at the zone-boundary point k = (0, 0, 1.5): 30.2 mₑ in the ab plane and over 60000 along c, with a harmonic mean of 45.3. Their density-of-states mass, that of one band with both spins which would hold as many carriers as all their valleys do, is 18.4 mₑ. Two bands of one spin meet at the edge, to within 5 meV. The other spin's edge lies about 4.82 eV lower.", "HSE06 puts the conduction bottom at Γ, so the electrons' masses may differ from these.", "HSE06 puts the valence top at Γ, so the holes' masses may differ from these.", "The gap of these bands, 0.94 eV, is well under HSE06's, 3.11, so their edges may be other states than the real ones, or have other shapes.", "The remaining notes are on the crystal's structure and ground state.", "The ground state's moments on plutonium are the spins alone, without the orbital moments that spin–orbit coupling brings. The real moments on plutonium, and their order, may be quite different, or they may vanish.", "The magnetic order is undecided, since the lowest states are too close to rank with confidence."], "on_the_method": {"known_error": "We have no test on magnets or on bands as narrow as its electrons' and holes', whose masses depend strongly on the functional, and whose real carriers often hop as small polarons."}}, "run_times": {"this_property": ["r²SCAN single point with band energies, 5 runs (18 atoms, 98 k-points, spin-polarised): from 41 s (bands at 2 k-points) to 3.5 min (bands at 320 k-points) on 16 vCPUs (Intel Xeon), summing to 9.5 min.", "BoltzTraP2, band interpolation and Boltzmann transport (18 atoms, 13 bands, 69 irreducible k-points): 7 s on 4 vCPUs (Intel Xeon).", "Together these used 2.5 vCPU-hours."]}}